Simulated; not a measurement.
{"formula": "Li4SrP2", "space_group": "R-3m", "property": "point defect", "of": {"defect": "Sm on Sr's site"}, "method": {"name": "HSE06 supercell at one k-point, with the atoms held where r²SCAN left them after a search in PBEsol, and corrected for its size, with the 4f electrons of Sm held in the core, as many as Sm³⁺ has", "program": "VASP 6.6.1, with our DFT code for the band gap and the permittivities, and pydefect 0.10.1 for the correction", "known_error": "This sort of defect wasn't checked systematically, but donors' levels deeper than 0.1 eV were 0.3 eV from measured ones on average, and anion vacancies' 0.5 eV; any level at which the 4f shell of Sm gains or loses an electron is missing, and so is any charge that needs one."}, "notes": ["Charges from +1 to −1 were calculated, in a supercell of 49 atoms whose images lie 10.2 Å apart. There, at one mean-value k-point, away from Γ, VASP relaxed ten defect structures with PBEsol, and then, with r²SCAN, the best at each charge that the defect held. A relaxation stops, often at its first step in the second functional, once it is predicted to gain under 4 meV more in the first or 8 meV in the second, and that gain is counted. One that runs out of steps may have up to 50 meV left. The size correction (after Kumagai and Oba) uses a static permittivity of 13.2 to 17.6 by axis.", "Only the nearest neighbours are listed, so longer bonds may be left out.", "A shallow level's depth isn't the hybrid's own, since the model takes its mass and permittivity from the study in r²SCAN.", "The remaining notes are on the crystal's structure and ground state.", "The gap in r²SCAN is typically 20 to 30% too narrow, by our tests."], "caution": "Some of these results are doubtful; see the notes after them.", "structure": {"cell": {"a": 4.284, "c": 23.526}, "sites": [["Li", "6c", 0, 0, 0.1377], ["Li", "6c", 0, 0, 0.4298], ["Sr", "3a", 0, 0, 0], ["P", "6c", 0, 0, 0.2458]], "relaxed_in": "r²SCAN", "starting_structure": "a calculated one from the Materials Project"}, "values": {"host_band_gap_eV": 1.65, "stable_charges": [1, 0], "transition_levels": [{"charges": "+1/0", "above_valence_band_eV": 1.62, "below_conduction_band_eV": 0.03, "kind": "shallow donor"}]}, "ground_state": {"method": "r²SCAN", "program": "our DFT code", "energy_above_hull_meV_per_atom": 0, "magnetic_order": "none"}, "notes_on_the_results": {"notes": ["VASP then ran HSE06 on two of the defect's structures and on the perfect cell, with the atoms held. Those are the states that were stable in r²SCAN or might become so, and the hybrid hasn't tested any other charge. The valence-band top is the perfect cell's highest level, moved by r²SCAN's step from its k-point to the true top, and the gap of 1.7 eV is HSE06's by our DFT code.", "As the Fermi level rises through the gap, the defect's charge goes from +1 to 0. (+1/0) is shallow: no deeper state of its electron was found, and a hydrogen-like model with a calculated band mass of 0.45 free-electron masses binds it by roughly 0.029 eV. No negative state was found to be stable in the gap.", "Counting from the valence-band top, the study from r²SCAN's energies, in the same gap, has (+1/0) shallow, about 0.029 eV from the conduction-band bottom by a hydrogen-like model.", "At a charge of +1, it has 6 P at 3.07 to 3.10 Å and 8 Li at 3.18 to 3.34 Å, where Sr had 6 P at 3.22 Å and 8 Li at 3.24 to 3.36 Å.", "In HSE06 some of the charge is in a band at a charge of 0, so that state is left out.", "The 4f electrons of Sm are held in the core, so any band edge, level or trapping that they would bring is left out. At a charge of −1 the extra electrons spread widely from each of the search's usual starting structures that settled in PBEsol, whose conduction band lies too low. So four distorted starting structures were relaxed again at a k-point where that band lies 0.58 eV higher. None gave a settled structure with those electrons localised in the gap. A DX centre isn't ruled out.", "These further numbers aren't settled. A state at a charge of 0 isn't counted, since some of the charge is in a band. If it is counted, then by HSE06's own states, at +1 and 0, (+1/0) lies 0.10 eV below the conduction-band bottom. The energy of so spread an electron depends on the cell. At its one k-point, the perfect crystal's lowest empty level lies 0.39 eV above the conduction-band bottom, and the electron gains up to 0.15 eV by exchange with itself."]}, "run_times": {"this_property": ["Our DFT code, r²SCAN single point (7 atoms, 81 k-points): 5 s on 4 vCPUs (AMD EPYC).", "Our DFT code, HSE06 single point with band energies (7 atoms, 196 k-points, bands at 1 k-point): 28 s on 16 vCPUs (Intel Xeon).", "Our DFT code, r²SCAN single point with band energies (7 atoms, 196 k-points, bands at 4 k-points): 3 s on 4 vCPUs (AMD EPYC).", "Our DFT code, r²SCAN DFPT Γ-point phonons, permittivity and Born charges with their ground state (7 atoms, 196 k-points, further k-points of its own for the field's response): 18 s on 16 vCPUs (AMD EPYC).", "pydefect, finite-size charge corrections, 10 runs: 2 to 3 s each on 4 vCPUs, summing to 21 s.", "Its runs, timed or not, include those on the perfect crystal, and the semilocal search for the defect's structures."]}}